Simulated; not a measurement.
{"formula": "Y4MnS7", "space_group": "Cm", "property": "electronic permittivity and Born charges", "method": {"name": "HSE06 perturbation theory, with the ions held, on the structure from r²SCAN, in its magnetic order and averaged over that order's domains", "program": "dft", "known_error": "In our tests of HSE06 on 15 magnetic insulators, beside four in which it gave no value or didn't finish, the electronic permittivity was typically 6% from the measured one, and no crystal's mean error was much over 10%, except in two compounds of Eu, whose values were 20 and 51% too high."}, "notes": ["The indices and the reflectance, at normal incidence, hold well below the gap and above the vibrations, and the polarisability is by Clausius and Mossotti's relation. A single permittivity is a mean over directions, and the single index and the reflectance follow from the mean electronic permittivity. The principal indices are listed lowest first, and the birefringence is their spread.", "Tensors have x along a and y in the plane of a and b, and a Born tensor is that of the atom at its site's listed position, with a row for each direction of the field. An element's sites are numbered in the structure's order.", "The structure's stability wasn't tested in HSE06.", "The remaining notes are on the crystal's structure and ground state.", "r²SCAN can choose the wrong magnetic order, or give one to a crystal that really has none."], "caution": "Some of these results are doubtful; see the notes after them.", "structure": {"cell": {"a": 12.553, "b": 3.806, "c": 11.473, "beta": 105.22}, "sites": [["Y", "2a", 0, 0, 0], ["Y", "2a", 0.1179, 0, 0.4387], ["Y", "2a", 0.3073, 0, 0.2023], ["Y", "2a", 0.6929, 0, 0.7967], ["Mn", "2a", 0.8893, 0, 0.5846], ["S", "2a", 0.0368, 0, 0.7822], ["S", "2a", 0.2724, 0, 0.6525], ["S", "2a", 0.3393, 0, 0.9534], ["S", "2a", 0.5041, 0, 0.5167], ["S", "2a", 0.6602, 0, 0.0578], ["S", "2a", 0.7483, 0, 0.3667], ["S", "2a", 0.9642, 0, 0.2216]], "relaxed_in": "r²SCAN", "starting_structure": "a calculated one from the Materials Project"}, "values": {"electronic_permittivity": 6.26, "refractive_index": 2.5, "principal_refractive_indices": [2.464, 2.503, 2.541], "birefringence": 0.077, "reflectance_below_the_gap": 0.184, "electronic_polarisability_Å3_per_formula_unit": 40.2, "electronic_permittivity_tensor": [[6.23, 0, -0.07], [0, 6.46, 0], [-0.07, 0, 6.11]], "born_charges_e": [{"site": "Y1", "mean": 3.9, "tensor": [[4.23, 0, -0.71], [0, 3.99, 0], [-0.36, 0, 3.49]]}, {"site": "Y2", "mean": 3.85, "tensor": [[3.87, 0, 0.25], [0, 4.08, 0], [0.02, 0, 3.61]]}, {"site": "Y3", "mean": 3.89, "tensor": [[3.62, 0, -0.05], [0, 4.35, 0], [-0.03, 0, 3.69]]}, {"site": "Y4", "mean": 3.83, "tensor": [[3.52, 0, -0.02], [0, 4.37, 0], [-0.12, 0, 3.59]]}, {"site": "Mn", "mean": 2.64, "tensor": [[2.85, 0, 0.14], [0, 2.68, 0], [0.13, 0, 2.39]]}, {"site": "S1", "mean": -2.48, "tensor": [[-2.6, 0, 0.16], [0, -2.27, 0], [0.18, 0, -2.57]]}, {"site": "S2", "mean": -2.58, "tensor": [[-2.43, 0, 0.34], [0, -2.76, 0], [0.37, 0, -2.55]]}, {"site": "S3", "mean": -2.55, "tensor": [[-2.59, 0, -0.35], [0, -2.96, 0], [-0.55, 0, -2.11]]}, {"site": "S4", "mean": -2.68, "tensor": [[-2.71, 0, 0.3], [0, -3.23, 0], [0.44, 0, -2.1]]}, {"site": "S5", "mean": -2.6, "tensor": [[-2.6, 0, -0.45], [0, -3.09, 0], [-0.65, 0, -2.12]]}, {"site": "S6", "mean": -2.63, "tensor": [[-2.51, 0, 0.54], [0, -2.91, 0], [0.69, 0, -2.46]]}, {"site": "S7", "mean": -2.59, "tensor": [[-2.65, 0, -0.16], [0, -2.26, 0], [-0.12, 0, -2.86]]}]}, "ground_state": {"method": "r²SCAN", "program": "dft", "energy_above_hull_meV_per_atom": 34, "magnetic_order": "antiferromagnetic"}, "notes_on_the_results": {"notes": ["Where the gap without exact exchange is narrow or closed, as it is here, HSE06's electronic permittivity can be far off.", "The remaining notes are on the crystal's structure and ground state.", "Without a U, the gap in r²SCAN of a compound with moments on an open d shell can be several times too narrow."]}, "run_times": {"this_property": ["HSE06 single point (24 atoms, 18 k-points, spin-polarised): 87 s on 16 vCPUs (AMD EPYC).", "HSE06 DFPT permittivity and Born charges with their ground state (24 atoms, 18 k-points, further k-points of its own for the field's response, spin-polarised): 32 min on 32 vCPUs (AMD EPYC).", "Together these used 17 vCPU-hours."]}}